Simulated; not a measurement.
{"material": "amorphous Sr₀.₇Hf₀.₃O₁.₃ on GaN", "family": "amorphous insulators on GaN and silicon carbide", "design": {"channel": "GaN", "host": "Sr", "guest": "Hf", "share": 0.3, "nitrogen": 0}, "what": "one cell of amorphous Sr₀.₇Hf₀.₃O₁.₃", "formula": "Hf13Sr30O56", "method": "Quenched from the melt with the learned potential PET-MAD, which also gave the vibrations, and relaxed with its cell in r²SCAN (our DFT code). The gap with vibrations is from one snapshot, so its difference from the gap at rest is noisy. A gap is at Γ. It passes over one filled level for every 20 anions, and up to as many empty ones that are spread over fewer than ten atoms. Our DFT code is version 0.2.0, and VASP is version 6.6.1, in our patched build r10. PET-MAD gives forces in two ways, as the gradient of its energy and by a quicker direct prediction, which needn't agree with it. This cell was quenched with the gradient, and the glasses in the method's own check against measurements with the direct forces. The optical permittivity is from r²SCAN in VASP.", "check_against_measurements": {"summary": "Barriers for holes were compared with 18 photoemission values from three groups, mostly of simple oxides on GaN. A change of insulator within one group's values was 0.63 eV off, against 1.03 eV for predicting no change, but among the metal oxides alone it was hardly better than predicting no change. Barriers for electrons failed the same check (1.6 eV off, no better than no change), and oxynitrides, the interface's own dipole and the other properties are unchecked.", "properties": {"barrier for holes": {"bar": "missed, with an error in a change of 0.63 eV, where 0.5 was allowed and predicting no change gives 1.03", "least_change_taken_as_resolved": "0.65 eV"}}, "failed": {"barrier for electrons": "an error in a change of 1.63 eV, against a bar of 0.50 and 1.60 for predicting no change"}}, "known_limit": "Against 12 measured cases on GaN and SiC, ten of this method's conduction edges were within about 0.8 eV, as often high as low. MgO's was about 3 eV too low, and that of an oxide of Al and Ti 1.5 eV too high. So a change in the barrier for electrons between insulators was no better than predicting none.", "caveats": ["By our own rule, a cell is partly crystallised if its cations' strongest Bragg peak is over half a perfect crystal's. Glassy ones have 0.15 to 0.4 of it, and some lie between.", "The hybrid's gaps of these glasses can miss those of real films by about 2 eV either way. Silica's is 9.9 eV against a measured 8.9 (Afanas'ev and Stesmans, 2000), and MgO's barriers on GaN are 2.3 eV for holes and 0.1 for electrons, against a measured 1.2 and 2.8 (Supardan and colleagues, 2019)."], "quench_ps": 13.8, "partly_crystallised": false, "density_g_cm3": 5.504, "optical_permittivity_zz": 3.272, "gap_ev": {"r2scan": 3.113, "hse06": 4.045, "dielectric_dependent_pbe0": 5.252, "dielectric_dependent_pbe0_with_vibrations": 4.902}, "cations": {"Hf": {"anions_around": 5.077, "median_bond_angstrom": 2.036}, "Sr": {"anions_around": 5.733, "median_bond_angstrom": 2.546}}, "largest_force_left_ev_angstrom": 0.036, "structure_from_learned_potential": {"lattice_angstrom": [[12.088, 0.0, 0.0], [0.0, 12.088, 0.0], [0.0, 0.0, 12.088]], "sites_fractional": [["O", 0.6851, 0.4176, 0.3591], ["Hf", 0.4819, 0.1965, 0.6293], ["Sr", 0.0867, 0.8242, 0.3556], ["Hf", 0.9986, 0.0803, 0.2807], ["O", 0.9926, 0.8169, 0.5407], ["O", 0.7522, 0.0326, 0.4486], ["Sr", 0.7829, 0.1217, 0.0928], ["Hf", 0.9534, 0.5892, 0.1583], ["Hf", 0.8134, 0.4743, 0.6715], ["Sr", 0.708, 0.2355, 0.4377], ["O", 0.3906, 0.2454, 0.2243], ["O", 0.9324, 0.4941, 0.7946], ["Sr", 0.2619, 0.3755, 0.61], ["Sr", 0.125, 0.4169, 0.89], ["O", 0.9179, 0.9376, 0.272], ["O", 0.7692, 0.0562, 0.888], ["O", 0.2498, 0.7301, 0.4122], ["O", 0.4889, 0.3204, 0.7324], ["Sr", 0.4482, 0.7436, 0.4418], ["O", 0.2018, 0.0505, 0.8876], ["Sr", 0.5692, 0.4436, 0.8871], ["Hf", 0.4192, 0.9192, 0.673], ["O", 0.3348, 0.1903, 0.553], ["O", 0.7273, 0.4748, 0.0144], ["O", 0.5795, 0.7548, 0.2631], ["Sr", 0.1798, 0.1172, 0.6805], ["O", 0.9617, 0.9033, 0.9083], ["Sr", 0.2508, 0.6552, 0.1027], ["O", 0.5097, 0.5548, 0.4666], ["Sr", 0.7672, 0.3855, 0.1978], ["O", 0.4074, 0.7579, 0.6471], ["O", 0.0049, 0.459, 0.2602], ["Sr", 0.9807, 0.3437, 0.4363], ["O", 0.8299, 0.343, 0.5804], ["Sr", 0.6112, 0.7209, 0.7697], ["O", 0.8365, 0.7382, 0.7593], ["O", 0.4163, 0.0104, 0.2526], ["Sr", 0.176, 0.5489, 0.3485], ["O", 0.751, 0.3739, 0.8007], ["Sr", 0.0113, 0.8671, 0.0964], ["O", 0.0783, 0.6893, 0.2077], ["Sr", 0.0081, 0.1059, 0.9044], ["Sr", 0.4754, 0.8586, 0.1403], ["O", 0.8057, 0.9325, 0.6662], ["Sr", 0.5645, 0.9997, 0.8993], ["O", 0.2666, 0.9477, 0.6054], ["Hf", 0.5085, 0.1225, 0.172], ["O", 0.24, 0.8576, 0.0542], ["O", 0.4962, 0.9537, 0.5204], ["Hf", 0.8491, 0.7626, 0.5973], ["O", 0.6378, 0.1317, 0.6137], ["O", 0.3163, 0.4909, 0.2094], ["Sr", 0.698, 0.6752, 0.0575], ["O", 0.1304, 0.4426, 0.4953], ["O", 0.5888, 0.9118, 0.7175], ["O", 0.8054, 0.5977, 0.2226], ["O", 0.2021, 0.2865, 0.048], ["O", 0.6233, 0.998, 0.1377], ["O", 0.4313, 0.0835, 0.7442], ["Hf", 0.3307, 0.3553, 0.1196], ["O", 0.4373, 0.1003, 0.0274], ["O", 0.8457, 0.6005, 0.5601], ["O", 0.9082, 0.7047, 0.0433], ["O", 0.3962, 0.8747, 0.8487], ["O", 0.7126, 0.8026, 0.5067], ["Sr", 0.7205, 0.8995, 0.3038], ["Sr", 0.0054, 0.6812, 0.8702], ["Sr", 0.9428, 0.0216, 0.5492], ["Sr", 0.024, 0.3071, 0.1324], ["O", 0.0313, 0.0908, 0.1134], ["Hf", 0.5204, 0.4664, 0.6042], ["Sr", 0.3518, 0.6481, 0.8206], ["O", 0.4291, 0.3669, 0.998], ["Hf", 0.6601, 0.9659, 0.5716], ["O", 0.526, 0.6351, 0.9243], ["Hf", 0.2422, 0.8939, 0.8938], ["O", 0.0358, 0.147, 0.4286], ["Hf", 0.8144, 0.9025, 0.8391], ["Sr", 0.3099, 0.042, 0.4202], ["O", 0.1697, 0.7836, 0.801], ["Sr", 0.4938, 0.4009, 0.3329], ["O", 0.6358, 0.2259, 0.2023], ["O", 0.8899, 0.2137, 0.2545], ["O", 0.5233, 0.3223, 0.5131], ["O", 0.1511, 0.0012, 0.2895], ["O", 0.8906, 0.2678, 0.9777], ["O", 0.1986, 0.5866, 0.9366], ["Sr", 0.1949, 0.7632, 0.6033], ["O", 0.2032, 0.2896, 0.7719], ["O", 0.652, 0.5317, 0.6803], ["O", 0.9794, 0.1193, 0.7109], ["Sr", 0.7035, 0.6075, 0.394], ["Sr", 0.2411, 0.0659, 0.1201], ["Hf", 0.8501, 0.4175, 0.9279], ["O", 0.9753, 0.4781, 0.0298], ["Sr", 0.3515, 0.2167, 0.8801], ["O", 0.3872, 0.5163, 0.677], ["O", 0.6938, 0.8336, 0.9241], ["Sr", 0.7945, 0.1907, 0.7347]]}, "structure_after_r2scan": {"lattice_angstrom": [[11.928, 0.108, -0.262], [0.108, 12.164, -0.152], [-0.262, -0.152, 12.161]], "sites_fractional": [["O", 0.6919, 0.4167, 0.3598], ["Hf", 0.4807, 0.1998, 0.6288], ["Sr", 0.0861, 0.8238, 0.3576], ["Hf", 0.0046, 0.0815, 0.284], ["O", 0.9885, 0.8099, 0.5366], ["O", 0.7467, 0.0276, 0.4503], ["Sr", 0.7886, 0.1177, 0.0967], ["Hf", 0.9551, 0.5896, 0.1584], ["Hf", 0.8108, 0.4737, 0.6734], ["Sr", 0.7061, 0.2338, 0.4388], ["O", 0.3931, 0.2466, 0.221], ["O", 0.9317, 0.4927, 0.7987], ["Sr", 0.2589, 0.375, 0.6119], ["Sr", 0.1238, 0.4165, 0.8885], ["O", 0.9169, 0.945, 0.2697], ["O", 0.7726, 0.0558, 0.8884], ["O", 0.2518, 0.7295, 0.4135], ["O", 0.4835, 0.3277, 0.7278], ["Sr", 0.4522, 0.745, 0.4437], ["O", 0.1994, 0.0514, 0.8841], ["Sr", 0.5649, 0.4457, 0.8866], ["Hf", 0.4189, 0.9228, 0.6751], ["O", 0.3313, 0.1901, 0.5511], ["O", 0.729, 0.478, 0.0169], ["O", 0.5747, 0.754, 0.2577], ["Sr", 0.1712, 0.121, 0.6722], ["O", 0.9652, 0.9002, 0.9096], ["Sr", 0.256, 0.6542, 0.1057], ["O", 0.5083, 0.5536, 0.4653], ["Sr", 0.7705, 0.3847, 0.1989], ["O", 0.4134, 0.7611, 0.6506], ["O", 0.004, 0.4596, 0.2598], ["Sr", 0.9757, 0.3475, 0.4354], ["O", 0.8288, 0.3418, 0.5828], ["Sr", 0.6076, 0.7217, 0.7703], ["O", 0.8359, 0.7387, 0.7583], ["O", 0.4212, 0.0146, 0.2537], ["Sr", 0.1795, 0.5467, 0.3503], ["O", 0.7475, 0.3769, 0.7999], ["Sr", 0.0143, 0.8661, 0.0986], ["O", 0.0832, 0.6873, 0.2094], ["Sr", 0.0041, 0.1025, 0.9053], ["Sr", 0.4703, 0.8621, 0.1347], ["O", 0.8081, 0.9295, 0.6647], ["Sr", 0.5682, 0.9999, 0.9042], ["O", 0.2621, 0.9468, 0.6066], ["Hf", 0.5124, 0.1211, 0.1741], ["O", 0.2437, 0.8586, 0.0494], ["O", 0.4897, 0.9503, 0.5219], ["Hf", 0.8468, 0.7604, 0.5972], ["O", 0.6366, 0.1308, 0.6119], ["O", 0.3169, 0.4881, 0.2071], ["Sr", 0.696, 0.6794, 0.0587], ["O", 0.1263, 0.4492, 0.4957], ["O", 0.5939, 0.9142, 0.719], ["O", 0.8089, 0.6067, 0.2252], ["O", 0.2025, 0.2843, 0.0419], ["O", 0.6265, 0.9958, 0.1363], ["O", 0.4364, 0.0885, 0.7429], ["Hf", 0.3335, 0.3538, 0.1148], ["O", 0.4354, 0.0978, 0.0296], ["O", 0.8394, 0.5974, 0.5643], ["O", 0.9097, 0.7027, 0.0429], ["O", 0.3958, 0.882, 0.8485], ["O", 0.7061, 0.8001, 0.505], ["Sr", 0.7198, 0.8958, 0.3024], ["Sr", 0.0079, 0.6809, 0.8715], ["Sr", 0.9383, 0.0169, 0.548], ["Sr", 0.0282, 0.3063, 0.1329], ["O", 0.0307, 0.0922, 0.1157], ["Hf", 0.5151, 0.4687, 0.6024], ["Sr", 0.348, 0.6502, 0.8206], ["O", 0.4331, 0.3631, 0.9978], ["Hf", 0.6572, 0.9642, 0.5717], ["O", 0.5252, 0.6385, 0.9243], ["Hf", 0.24, 0.8959, 0.8907], ["O", 0.042, 0.1397, 0.4373], ["Hf", 0.814, 0.9005, 0.8373], ["Sr", 0.3124, 0.037, 0.4216], ["O", 0.1709, 0.7806, 0.7978], ["Sr", 0.4965, 0.4008, 0.3327], ["O", 0.6413, 0.223, 0.2071], ["O", 0.8991, 0.2186, 0.2583], ["O", 0.5221, 0.3225, 0.5122], ["O", 0.1547, 0.9951, 0.2856], ["O", 0.886, 0.2691, 0.9804], ["O", 0.2019, 0.5854, 0.9366], ["Sr", 0.1991, 0.7583, 0.6022], ["O", 0.2014, 0.2904, 0.7682], ["O", 0.6474, 0.5337, 0.6823], ["O", 0.9746, 0.1181, 0.7118], ["Sr", 0.7029, 0.6077, 0.391], ["Sr", 0.2424, 0.0674, 0.1204], ["Hf", 0.8492, 0.4184, 0.93], ["O", 0.9806, 0.4767, 0.031], ["Sr", 0.3488, 0.2117, 0.8792], ["O", 0.3807, 0.5239, 0.6699], ["O", 0.6982, 0.8354, 0.9246], ["Sr", 0.7911, 0.1923, 0.7378]]}, "run_times": ["r²SCAN and HSE06 on the channel's crystal in our DFT code (4 atoms): 11 s on 16 vCPUs (Intel Xeon).", "melt and quench of the insulator on the channel with PET-MAD, 10 runs (283 atoms): 1,116 to 3,912 s each on 16 vCPUs (AMD EPYC).", "r²SCAN relaxation of the stack in our DFT code, 10 runs (373 atoms): 439 to 1,441 s each on 16 vCPUs (Intel Xeon).", "melt, quench and vibrations of the glass with PET-MAD, on its energy's gradient, 6 runs (99 atoms): 1,680 to 2,573 s each on 4 vCPUs (Intel Xeon).", "r²SCAN relaxation of the glass in our DFT code, 6 runs (99 atoms): 107 to 550 s each on 16 vCPUs (AMD EPYC).", "levels of the glass in our DFT code, once with HSE06 and twice with dielectric-dependent PBE0, 6 runs (99 atoms): 433 to 685 s each on 16 vCPUs (AMD EPYC, Intel Xeon)."]}